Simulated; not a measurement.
{"step": "NH3* + O* → NH2* + OH*", "face": "RuAl(100)", "about": "Part of a network of reactions for the thermal atomic layer deposition of RuAl on itself. The slab was cut from the crystal at rev-vdW-DF2's lattice (a = 2.993 Å), and is 8.8 Å thick, with its lowest 57% of atoms held and Al outermost. In rev-vdW-DF2 it had the lowest surface energy of 8 endings of 5 low-index faces that aren't polar, each in its smallest cell, at chemical potentials midway between those of the film's equilibria with its two neighbouring solids. In rev-vdW-DF2's tests of this slab with Cl, CO and an adatom, a finer k-mesh than the energies' moved an energy of adsorption by up to 0.02 eV (0.9%), a wider cell (where the site was the same) by 0.02 eV (0.9%), and more held layers by 0.02 eV (1.2%), where the percentages are of those energies' mean size.", "method": "Plane-wave PAW DFT in our DFT code. rev-vdW-DF2 made the structures and vibrations, from starts that learned potentials proposed, and r²SCAN+rVV10, optB88-vdW and RPBE are single points on those structures. optB88-vdW is close kin to rev-vdW-DF2, so their agreement shows little, and RPBE has no dispersion, so it binds large fragments too weakly. A star marks what is adsorbed. Each fragment is alone in its cell on a clean face, where a film that grows is crowded and rough. Energies are electronic, with no zero-point energy unless they say so. The slab is Al48Ru36, with its lowest 48 atoms held, in a cell of 1.07 nm² by 25 Å, with a dipole correction. Its k-mesh is 2×2 shifted for structures and 3×3 for energies, which are extrapolated from a Gaussian smearing of 0.2 eV. Each energy had a search for lower electronic states. rev-vdW-DF2's also tested for a magnet, and the other methods have spin only where it found one. Wavenumbers are with the slab held still, so by the reduced mass the stretch of a bond to one of its atoms is too low, by up to about half where that atom is much the lighter. Reactants and products are each at their lowest found, and apart, from runs that aren't among those timed here. Atoms count as bonded within 1.22 times the sum of their covalent radii plus 0.1 Å, and hollows of different stacking aren't told apart.", "search": "The learned potential PET-MAD began 18 scans and 40 guesses with the bonds half made, and refined the lowest, which it also tried at 24 other places. Another learned potential climbed from 32 copies of the lowest tops. DFT tried 1 of the lowest paths, and a lower one may exist. Moves between sites and conformers are taken to be faster than the step. One calculator jumped between all these structures, which is the likely cause of any warning on its trajectory's energy.", "known_errors": ["Against 15 barriers of small molecules on Ru, Rh, Ir and NiAl, derived from measurements (three are those of functionals that match molecular beams, one of them RPBE), the mean absolute error was 0.41 eV (46% of the mean size) in rev-vdW-DF2, 0.50 (55%) in r²SCAN+rVV10, 0.35 (39%) in optB88-vdW and 0.16 (18%) in RPBE. On average rev-vdW-DF2 put the 7 from the gas 0.56 eV (77%) too low, the 5 splittings on the surface 0.29 eV (31%) too low and the 3 recombinations 0.28 eV (22%) too high. In rev-vdW-DF2, 29 differences between them of over 0.2 eV (0.87 on average) were 58% off, and 86% had the right sign. So rev-vdW-DF2 missed our pass mark (0.2 eV and 25%, with differences under 50% off and 85% right in sign). RPBE met it. Trends between faces are barely tested. No measured case had a halogen, a precursor or a large ligand, or was on Mo or a silicide.", "A random 162 steps were searched again on PET-MAD alone, about three times as hard and from another seed. In rev-vdW-DF2 its top was over 0.1 eV lower (about 14% of a typical barrier) in 24, and that much higher in 11. Only 10 of the lower ones were converged saddles that lead to the products, and those were at most 0.5 eV lower.", "As a test of the program alone, VASP made r²SCAN+rVV10 single points on the same structures for 1099 steps of smaller fragments without spin. Its barriers differed from our DFT code's by a mean 0.004 eV (0.6% of their mean size), and by at most 0.03."], "outcome": "The top is a saddle that was converged on DFT's forces, with a negative curvature along its mode. DFT relaxations from its two sides gave the structures before and after it. Those could stop at 0.05 eV/Å, so either may be a shelf and no true minimum.", "top_above_the_reactants_eV": {"rev-vdW-DF2": -0.23, "r²SCAN+rVV10": -0.24, "optB88-vdW": -0.2, "RPBE": -0.14, "range": "0.10 eV, 49% of their mean size (0.04 eV without RPBE)"}, "reaction_energy_eV": {"rev-vdW-DF2": -0.45, "r²SCAN+rVV10": -0.44, "optB88-vdW": -0.43, "RPBE": -0.43, "range": "0.02 eV, 5% of their mean size (0.02 eV without RPBE)", "signs": "agree"}, "rates": {"about": "By transition-state theory, at kT/h over the highest in free energy of the top and the two sides, with no tunnelling, diffusion or count of equivalent paths. Where two fragments meet, a constant is per site, and is to be multiplied by both coverages. The adsorbate's atoms vibrate harmonically on a rigid slab, with imaginary modes and those under 50 cm⁻¹ raised to that, which understates the entropy of what is loosely bound.", "°C": [200, 300, 400], "forward": "In every method its free energy only falls, so it's at the theory's ceiling of kT/h, about 1e13 per s.", "backward": {"rev-vdW-DF2_zero_point_change_to_the_top_eV": -0.09, "rev-vdW-DF2_prefactor_over_the_top_at_300_°C_per_s": "4.0e+12", "log10_rate_constant_per_s": {"rev-vdW-DF2": [9.0, 10.0, 10.8], "r²SCAN+rVV10": [9.1, 10.1, 10.8], "optB88-vdW": [9.2, 10.2, 10.9], "RPBE": [9.2, 10.2, 10.9], "range": [0.2, 0.2, 0.1], "range_without_RPBE": [0.2, 0.2, 0.1]}}}, "in_rev-vdW-DF2": {"apart": {"NH3*": "N to 1 Al", "O*": "O to 2 Al", "NH2*": "N to 2 Al", "OH*": "O to 2 Al"}, "along_the_path": {"before": {"eV_against_the_top_on_the_structures_mesh": -0.18, "parting_N1–H2_Å": 1.06, "forming_H2–O5_Å": 1.76, "bonded": "N to 1 Al; O to 2 Al"}, "top": {"eV_against_the_top_on_the_structures_mesh": 0.0, "parting_N1–H2_Å": 1.35, "forming_H2–O5_Å": 1.21, "bonded": "N to 1 Al; O to 2 Al"}, "after": {"eV_against_the_top_on_the_structures_mesh": -0.09, "parting_N1–H2_Å": 1.84, "forming_H2–O5_Å": 1.02, "bonded": "N to 1 Al; O to 2 Al"}}, "at_the_top": {"bonds_to_the_slab_Å": {"N1–Al(s)": [1.96], "O5–Al(s)": [1.87, 1.89]}, "own_bonds_Å": {"N1–H2": 1.35, "N1–H3": 1.02, "N1–H4": 1.02, "H2–O5": 1.21}, "bader_charge_e": -1.73, "bader_charges_e": {"N1": -1.38, "H2": 0.54, "H3": 0.34, "H4": 0.34, "O5": -1.56}, "work_function_eV": {"clean": 3.36, "with_it": 3.37}, "largest_move_of_a_slab_atom_Å": 0.26, "wavenumbers_cm-1": "969i 147 188 323 423 453 479 609 691 731 1356 1522 1534 3354 3435", "structure_Å": "N1 0.00 0.00 2.06; H2 -0.62 1.18 1.85; H3 -0.61 -0.56 2.66; H4 0.88 0.12 2.57; O5 -1.32 2.07 1.41; Al(s) 0.17 -0.60 0.21; Al(s) -0.75 3.36 0.17; Al(s) -2.30 1.17 0.10"}}, "notes": ["In rev-vdW-DF2, r²SCAN+rVV10, optB88-vdW, RPBE the top lies below the reactants or the products, so the barrier is only the rise to the higher of those."], "notes_on_the_results": {"doubts": ["The minimum just before the top, with the reactants side by side, lies 0.41 eV below them apart, so the barrier from there is that much higher."]}, "run_times": ["a search for a fragment's poses with the learned potential PET-MAD (88 atoms): 112 s on 16 vCPUs (AMD EPYC).", "a search for a step's saddles with the learned potential PET-MAD (89 atoms): 944 s on 16 vCPUs (AMD EPYC).", "rev-vdW-DF2 search for a saddle and its ends in our DFT code, with the learned potential PET-MAD choosing the steps (89 atoms): 348 s on 16 vCPUs (AMD EPYC).", "rev-vdW-DF2 relaxation of a slab in our DFT code (84 atoms): 28 s on 16 vCPUs (AMD EPYC).", "rev-vdW-DF2 single point on a slab in our DFT code, with a search for lower electronic states, 3 runs (84 to 89 atoms): 19 to 376 s each on 16 vCPUs (AMD EPYC).", "r²SCAN+rVV10 single point on a slab in our DFT code, with a search for lower electronic states, 2 runs (84 to 89 atoms): 89 to 172 s each on 16 vCPUs (AMD EPYC).", "optB88-vdW single point on a slab in our DFT code, with a search for lower electronic states, 2 runs (84 to 89 atoms): 42 to 52 s each on 16 vCPUs (AMD EPYC).", "RPBE single point on a slab in our DFT code, with a search for lower electronic states, 2 runs (84 to 89 atoms): 21 to 45 s each on 16 vCPUs (AMD EPYC).", "searches for saddles and their ends with a learned potential, and not DFT (89 atoms): 9 s on one shared H100.", "rev-vdW-DF2 force constants of an adsorbate by finite differences in our DFT code (89 atoms): 499 s on 16 vCPUs (AMD EPYC)."]}